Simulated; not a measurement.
{"material": "amorphous SiO₂/largely crystalline HfO₂ with an oxide layer of 50% Ba and 50% Yb", "family": "dipole layers between amorphous silica and largely crystalline hafnia", "design": {"dopant": "Ba", "codopant": "Yb", "share": 50}, "added_cations_1e14_per_cm2": {"Ba": 3.63, "Yb": 3.63}, "method": "Learned potentials made this structure. NEP89 quenched the two films, and PET-MAD relaxed them, and then, with every mass set to 25 u, melted the middle of the stack at 5000 K, held it at 3200 K for 4.5 ps, cooled it to 1400 K in 9 ps and then to 100 K, and relaxed it. r²SCAN in VASP at 420 eV (PAW, Γ point, dipole correction) then relaxed it for up to 12 steps, towards 0.12 eV/Å. Atoms tagged 0 stayed where the potentials put them, and those tagged 2 moved as one body. A threshold shift is the vacuum step of a blank, which is the same stack with a layer of HfO₂, less this stack's. The learned potential is poor for open 4f shells, so it melted Lu in place of Yb, and only the DFT relaxation tells the two apart. There Yb is trivalent, with its 4f electrons held in the core, so their levels are left out of the gap. Our DFT code has no PAW file of Eu, Gd or Yb with 4f in the core, so VASP calculated these cells. The undoped ones are our DFT code's.", "check_against_measurements": "This method missed its check: for six elements, differences between mean shifts were 0.32 V off, where 0.25 was allowed and predicting no change gives 0.44. That supports a large change's direction, and not its size. The other quantities are unchecked. No measured shift was compared for Ba. No measured shift was compared for Yb.", "limits": "There is no silicon channel, gate metal or fixed charge, and the layer was put at the interface by hand. The potentials have no explicit long-range electrostatics. PET-MAD's energies favour large dipoles more than r²SCAN's do, so it probably exaggerates differences between layers. The slab's free faces can set its gap. The melt's height is fixed by an assumed volume for each oxide, which the added thickness mostly repeats.", "note": "This is one small glass. Its step scatters from glass to glass by 0.6 to 1.2 V, depending on the layer, so only the mean of many is a prediction. A state's shares are of its weight inside VASP's PAW spheres, and another division would give other shares.", "zero_of_the_shifts": "The blank only adds HfO₂ to HfO₂, which should shift nothing, yet its vacuum step lies 0.26 ± 0.05 V from that of the stack with no layer, for an unknown cause. So the zero of these shifts is unsure by about that much, and those from the blank were mostly more negative than the measured ones.", "threshold_shift_of_all_cells_V": {"mean": -0.922, "standard_error": 0.08, "cells": 127, "mean_from_the_stack_with_no_layer": -0.654}, "r2SCAN": {"vacuum_step_hafnia_less_silica_eV": -0.589, "slab_gap_eV": 4.313, "highest_filled_state_shares": {"Si": 0.0, "O": 0.89, "Hf": 0.06, "Ba": 0.01, "Yb": 0.04}, "lowest_empty_state_shares": {"Si": 0.01, "O": 0.19, "Hf": 0.73, "Ba": 0.01, "Yb": 0.06}, "threshold_shift_V": -0.659, "largest_force_left_eV_per_angstrom": 0.442, "dopants": {"Ba": {"effective_coordination_number": 5.72, "oxygen_bond_angstrom": 2.671, "share_of_its_oxygens_on_Si": 0.64, "share_of_its_oxygens_on_Hf": 0.45}, "Yb": {"effective_coordination_number": 5.14, "oxygen_bond_angstrom": 2.199, "share_of_its_oxygens_on_Si": 0.53, "share_of_its_oxygens_on_Hf": 0.58}}, "Si_O_Si_bridges": 41, "oxygens_on_one_Si": 14, "O_O_bonds": 0}, "structure_from_the_learned_potentials": {"cell_angstrom": [10.5, 10.5, 29.0], "elements": "Si O O O O O O Si O Si O O Si O Si Si O O O O O O O Si O Si Si Si O Si O O Si O Si O O O Si Si O O O O O O Si Si O O O O O O Si Si O O O O O Si Si O O O O Si O Si O Si Hf O O Hf O O Hf Hf Hf O O Hf O O Hf O O O O O O Hf Hf O O Hf O O O O O O O O Hf O O Hf O O Hf Hf O O Hf O O O O O O Hf O Hf O O O Hf O O O Hf Hf Hf Hf O O O O O Hf Hf Ba O O O O Yb O O O Ba Yb O Ba O Yb Yb Ba O", "tags": "111010101010111010011001010101100011111010010110000111001101001101000001211112221112221121212212111211121112221221221211222121111212212121212222111111111111111111", "positions_angstrom": [[10.414, 3.385, 10.302], [1.864, 0.562, 10.947], [3.088, 2.344, 15.541], [4.388, 4.452, 5.96], [2.018, 8.671, 12.049], [7.135, 4.186, 5.893], [3.002, 5.453, 11.827], [8.097, 5.47, 6.269], [7.189, 1.897, 12.176], [2.338, 1.19, 5.705], [6.624, 1.401, 9.682], [5.652, 2.505, 7.338], [5.779, 6.302, 8.931], [7.235, 6.4, 9.724], [1.774, 3.055, 14.962], [0.326, 8.301, 8.33], [7.675, 9.174, 10.967], [5.387, 7.601, 7.938], [7.51, 8.94, 6.871], [9.243, 2.265, 10.634], [9.335, 7.464, 12.088], [2.685, 3.723, 7.673], [7.8, 0.941, 7.462], [2.307, 4.048, 12.206], [9.202, 10.196, 5.316], [7.546, 2.355, 10.69], [0.176, 9.542, 5.647], [4.535, 6.07, 11.672], [9.549, 5.746, 5.568], [3.274, 1.373, 10.987], [4.653, 6.132, 10.047], [5.148, 8.707, 5.676], [6.307, 1.23, 8.109], [0.181, 9.492, 7.261], [1.377, 9.484, 10.883], [4.006, 10.128, 15.447], [9.537, 8.02, 9.329], [4.785, 7.626, 12.175], [8.175, 5.08, 9.411], [5.132, 10.328, 5.932], [0.409, 6.683, 14.322], [1.743, 5.409, 5.732], [5.978, 4.854, 8.174], [2.136, 4.108, 13.802], [0.517, 6.892, 7.539], [3.439, 1.892, 9.443], [9.594, 7.389, 13.707], [0.481, 6.482, 5.965], [0.49, 7.967, 5.18], [2.345, 2.781, 5.247], [3.814, 0.568, 5.387], [8.404, 6.514, 14.419], [1.488, 8.806, 9.376], [0.838, 3.729, 11.597], [2.765, 4.144, 6.102], [6.256, 7.944, 6.607], [7.333, 3.85, 10.095], [9.418, 0.273, 16.347], [8.501, 5.274, 7.844], [4.451, 0.518, 11.629], [6.557, 0.323, 5.27], [7.849, 10.387, 6.2], [10.075, 9.284, 15.895], [10.241, 9.706, 11.125], [1.267, 0.123, 5.075], [0.88, 2.74, 9.184], [5.297, 0.058, 7.558], [2.272, 2.344, 8.418], [1.971, 1.234, 7.288], [5.749, 4.013, 6.784], [7.004, 6.656, 5.989], [9.119, 8.529, 10.828], [9.9, 2.246, 23.49], [4.556, 0.639, 19.516], [4.676, 3.947, 19.718], [0.515, 5.726, 19.712], [9.82, 3.998, 19.882], [3.502, 3.995, 23.916], [2.06, 7.494, 22.395], [4.651, 5.743, 23.483], [3.094, 7.517, 18.658], [5.31, 7.349, 15.493], [1.728, 9.093, 18.315], [9.898, 5.746, 23.498], [5.9, 5.744, 21.898], [5.942, 0.493, 23.864], [0.595, 2.338, 19.785], [1.799, 3.935, 20.147], [8.751, 7.497, 23.925], [4.273, 9.074, 17.837], [8.754, 0.502, 23.924], [1.34, 0.508, 20.287], [8.752, 3.994, 23.92], [4.649, 9.241, 23.488], [8.397, 7.556, 18.629], [0.65, 9.239, 21.913], [1.164, 9.553, 15.796], [8.256, 4.024, 18.587], [1.371, 1.889, 17.848], [0.693, 3.997, 23.863], [6.845, 9.024, 18.069], [4.508, 7.65, 20.134], [7.128, 3.991, 20.304], [3.178, 9.242, 22.101], [1.822, 7.456, 20.309], [9.831, 7.403, 20.02], [0.472, 9.176, 19.829], [8.43, 2.247, 22.101], [0.694, 0.496, 23.863], [7.316, 7.496, 22.391], [6.314, 9.269, 13.823], [3.502, 7.494, 23.915], [9.901, 9.245, 23.5], [5.647, 5.802, 19.729], [8.429, 9.248, 22.114], [3.174, 5.744, 22.099], [7.848, 0.473, 18.04], [0.657, 2.245, 21.907], [0.566, 1.973, 14.699], [7.07, 0.436, 20.101], [0.648, 5.748, 21.911], [3.181, 2.243, 22.106], [5.943, 4.0, 23.863], [5.696, 2.259, 19.854], [3.503, 0.492, 23.919], [5.57, 9.349, 19.728], [9.375, 1.921, 18.524], [6.86, 2.397, 18.215], [7.134, 5.772, 18.342], [7.316, 0.497, 22.396], [9.249, 9.607, 18.892], [8.428, 5.747, 22.11], [5.942, 7.49, 23.859], [5.589, 9.21, 16.166], [7.313, 3.997, 22.391], [10.254, 2.212, 16.63], [4.649, 2.244, 23.495], [7.075, 7.565, 20.234], [5.903, 2.25, 21.913], [4.425, 6.114, 18.157], [0.692, 7.496, 23.873], [5.903, 9.24, 21.906], [2.064, 3.994, 22.39], [2.066, 0.493, 22.392], [9.416, 0.794, 13.019], [1.693, 6.087, 18.104], [9.551, 5.768, 18.147], [6.712, 0.412, 16.339], [9.492, 7.994, 16.725], [9.977, 5.677, 16.056], [9.585, 8.961, 14.307], [5.54, 5.31, 12.663], [8.934, 3.716, 16.564], [5.247, 1.643, 14.161], [6.369, 6.99, 13.815], [9.679, 4.803, 9.99], [3.23, 4.022, 17.673], [0.986, 3.98, 16.089], [5.813, 9.462, 11.826], [2.63, 0.051, 17.037], [2.716, 7.911, 14.197], [3.222, 2.734, 11.909]]}, "structure_after_r2SCAN": {"cell_angstrom": [10.5, 10.5, 29.0], "elements": "Si O O O O O O Si O Si O O Si O Si Si O O O O O O O Si O Si Si Si O Si O O Si O Si O O O Si Si O O O O O O Si Si O O O O O O Si Si O O O O O Si Si O O O O Si O Si O Si Hf O O Hf O O Hf Hf Hf O O Hf O O Hf O O O O O O Hf Hf O O Hf O O O O O O O O Hf O O Hf O O Hf Hf O O Hf O O O O O O Hf O Hf O O O Hf O O O Hf Hf Hf Hf O O O O O Hf Hf Ba O O O O Yb O O O Ba Yb O Ba O Yb Yb Ba O", "tags": "111010101010111010011001010101100011111010010110000111001101001101000001211112221112221121212212111211121112221221221211222121111212212121212222111111111111111111", "positions_angstrom": [[10.377, 3.35, 10.291], [1.863, 0.522, 10.894], [2.766, 2.206, 15.572], [4.388, 4.452, 5.96], [2.226, 8.609, 11.902], [7.135, 4.186, 5.893], [2.89, 5.405, 11.716], [8.097, 5.47, 6.269], [7.116, 1.948, 12.169], [2.338, 1.19, 5.705], [6.599, 1.418, 9.675], [5.652, 2.505, 7.338], [5.766, 6.296, 8.93], [7.226, 6.418, 9.712], [1.555, 2.998, 14.848], [0.326, 8.301, 8.33], [7.705, 9.24, 11.025], [5.387, 7.601, 7.938], [7.51, 8.94, 6.871], [9.177, 2.247, 10.569], [9.246, 7.338, 11.976], [2.685, 3.723, 7.673], [7.8, 0.941, 7.462], [2.247, 3.996, 12.168], [9.202, 10.196, 5.316], [7.488, 2.385, 10.684], [0.176, 9.542, 5.647], [4.445, 5.97, 11.639], [9.549, 5.746, 5.568], [3.269, 1.333, 10.948], [4.632, 6.062, 10.023], [5.148, 8.707, 5.676], [6.307, 1.23, 8.109], [0.181, 9.492, 7.261], [1.433, 9.43, 10.846], [3.753, 10.17, 15.136], [9.506, 8.053, 9.291], [4.816, 7.496, 12.144], [8.169, 5.089, 9.413], [5.132, 10.328, 5.932], [0.265, 6.701, 14.24], [1.743, 5.409, 5.732], [5.978, 4.854, 8.174], [2.175, 4.045, 13.774], [0.517, 6.892, 7.539], [3.455, 1.87, 9.412], [9.42, 7.33, 13.608], [0.481, 6.482, 5.965], [0.49, 7.967, 5.18], [2.345, 2.781, 5.247], [3.814, 0.568, 5.387], [8.256, 6.445, 14.336], [1.513, 8.774, 9.334], [0.762, 3.647, 11.622], [2.765, 4.144, 6.102], [6.256, 7.944, 6.607], [7.296, 3.887, 10.106], [9.09, 0.345, 16.049], [8.501, 5.274, 7.844], [4.454, 0.498, 11.601], [6.557, 0.323, 5.27], [7.849, 10.387, 6.2], [9.802, 9.36, 15.692], [10.309, 9.579, 11.171], [1.267, 0.123, 5.075], [0.881, 2.729, 9.188], [5.297, 0.058, 7.558], [2.272, 2.344, 8.418], [1.971, 1.234, 7.288], [5.749, 4.013, 6.784], [7.004, 6.656, 5.989], [9.109, 8.504, 10.813], [9.332, 2.358, 23.154], [4.068, 0.788, 18.96], [4.202, 4.05, 19.48], [-0.043, 5.844, 19.42], [9.301, 4.098, 19.56], [2.934, 4.107, 23.581], [1.492, 7.605, 22.059], [4.083, 5.855, 23.147], [2.572, 7.627, 18.34], [4.994, 7.339, 15.382], [1.32, 9.275, 18.063], [9.33, 5.857, 23.163], [5.332, 5.856, 21.562], [5.374, 0.605, 23.528], [0.058, 2.439, 19.493], [1.252, 4.068, 19.84], [8.183, 7.608, 23.589], [3.852, 9.085, 17.513], [8.186, 0.614, 23.589], [0.812, 0.616, 20.002], [8.184, 4.106, 23.584], [4.081, 9.352, 23.153], [7.904, 7.679, 18.354], [0.082, 9.35, 21.577], [0.888, 9.65, 15.562], [7.745, 4.151, 18.265], [0.89, 1.96, 17.637], [0.125, 4.109, 23.527], [6.407, 9.138, 17.754], [3.972, 7.783, 19.812], [6.633, 4.09, 19.983], [2.61, 9.354, 21.765], [1.295, 7.525, 19.966], [9.318, 7.545, 19.741], [-0.012, 9.292, 19.508], [7.861, 2.358, 21.765], [0.126, 0.607, 23.527], [6.747, 7.607, 22.056], [6.2, 9.116, 13.834], [2.934, 7.605, 23.58], [9.333, 9.356, 23.164], [5.123, 5.914, 19.418], [7.86, 9.359, 21.778], [2.606, 5.856, 21.764], [7.407, 0.597, 17.773], [0.089, 2.356, 21.572], [0.321, 1.999, 14.483], [6.518, 0.554, 19.78], [0.08, 5.86, 21.575], [2.613, 2.354, 21.77], [5.375, 4.112, 23.528], [5.218, 2.364, 19.514], [2.935, 0.603, 23.584], [5.052, 9.44, 19.353], [8.893, 2.007, 18.226], [6.394, 2.528, 17.89], [6.582, 5.872, 18.032], [6.748, 0.608, 22.061], [8.756, 9.745, 18.635], [7.859, 5.858, 21.774], [5.374, 7.602, 23.523], [5.328, 9.27, 15.839], [6.745, 4.108, 22.055], [9.86, 2.276, 16.372], [4.081, 2.355, 23.16], [6.533, 7.691, 19.904], [5.335, 2.362, 21.577], [3.848, 6.176, 17.898], [0.124, 7.608, 23.537], [5.335, 9.351, 21.57], [1.496, 4.105, 22.055], [1.498, 0.604, 22.056], [9.284, 0.743, 12.9], [1.044, 6.221, 17.687], [8.964, 5.899, 17.952], [6.369, 0.54, 16.049], [9.219, 8.114, 16.578], [9.944, 5.786, 16.052], [9.333, 8.92, 14.124], [5.346, 5.131, 12.68], [8.633, 3.847, 16.328], [5.068, 1.89, 14.063], [6.187, 6.816, 13.852], [9.672, 4.783, 9.978], [2.706, 4.061, 17.551], [0.693, 3.974, 15.865], [5.772, 9.393, 11.828], [2.395, 0.198, 16.771], [2.535, 7.916, 14.156], [3.179, 2.696, 11.858]]}, "run_times": ["melt and quench of 2 cells with the learned potential PET-MAD, 64 runs (162 atoms): 2,030 to 5,521 s each on 4 vCPUs (AMD EPYC, Intel Xeon).", "r²SCAN relaxation in VASP, 128 runs (162 atoms): 865 to 6,816 s each on 16 vCPUs (AMD EPYC, Intel Xeon).", "HSE06 single point in VASP, 4 runs (162 atoms): 1,138 to 2,024 s each on 16 vCPUs (AMD EPYC, Intel Xeon)."]}